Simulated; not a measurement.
{"molecule": "AlI2", "what": "The cross section and rate for the ionisation of aluminium diiodide by electrons, with its polarisability, in the gas", "formula": "AlI2", "about": "Each species is calculated as one molecule in vacuum, in its lowest form found. Molecules are chosen to fill series, and some have never been made.", "series": ["The ions of MI2, in the gas", "The ions of AlIX, in the gas", "The ions of AlX2, in the gas", "The ions of AlH₂₋ₙIₙ, in the gas", "The ions of AlMe₂₋ₙIₙ, in the gas", "The ions of AlF₂₋ₙIₙ, in the gas", "The ions of AlCl₂₋ₙIₙ, in the gas", "The ions of AlBr₂₋ₙIₙ, in the gas", "The ions of AlIₙ, in the gas"], "method": {"structure": "The lowest form found of the neutral, a doublet, from starts that the learned potential OrbMol-v2 proposed. It was relaxed in ωB97X-D3(BJ), in PySCF.", "cross_section": "The binary-encounter-Bethe (BEB) model of Kim and Rudd (Phys. Rev. A 50, 3954), a formula with no fitted constant, on the binding and kinetic energies of Hartree–Fock orbitals from PySCF 2.15.1. Those are in def2-TZVP. The level with the largest share (92%) of the orbital that ωB97X-D3(BJ)'s ion lacks is moved to ωB97M-V's vertical ionisation energy, as is any that lies above that, and the others keep Hartree–Fock's energies, which are often too deep. The rates depend strongly on those levels, so they're rougher than the peak. It's the total over all the ions that a collision gives, but leaves out excitation followed by autoionisation. Orbitals of like energies are listed together. Atoms beyond Ne have that basis uncontracted, and SBKJC core potentials, after Huo and Kim (Chem. Phys. Lett. 319, 576). Ionisation from those cores is left out.", "on_G₀W₀'s_levels": "The same sum, on ωB97X-D3(BJ)'s orbitals in that basis, with their binding energies from PySCF's G₀W₀ (density-fitted, by analytic continuation), and with no level moved. Each estimates a band of the photoelectron spectrum, without spin–orbit coupling, though beyond about 20 eV a real band often breaks up into satellites. Levels that DFT puts deeper than 40 eV only keep DFT's energies, and are marked so. A level's make-up is Löwdin's, in the free atoms' orbitals. Each spin has levels of its own, which only roughly stand for the ion's multiplets.", "dipole_and_polarisability": "ωB97M-V without its VV10 term, in PySCF, with all electrons in x2c-TZVPPall and diffuse functions. The polarisability is the electronic part alone, from the dipole in small static fields."}, "checks_against_measurements": ["On 13 measured peak cross sections of main-group molecules (etchants, CO2 and halides of Si, Ga, Ge and Sn), BEB on Hartree–Fock's levels is off by a mean of 1.54 Å² (20.6%), and it misses the limits that were set beforehand (20% in values, 50% in their differences, and 85% of those with the right sign). Its mean signed error is -9.8%, and its largest is 3.71 Å². Its differences between related molecules are 38% off, and 10 of the 11 that are clearly not zero have the right sign. On those 13, BEB on G₀W₀'s levels is off by 22.7%, and misses the limits too. On 7 more (alcohols, oxides of nitrogen and C2H2), which are too few to judge, the two are off by 12.5% and 20.6%, or 16.1% and 19.5% with a rough value for SiMe4.", "The rates, and the cross sections away from the peak, aren't checked.", "On 240 measured photoelectron bands up to 20 eV, of 50 small closed-shell molecules with no metal (matched in order), G₀W₀ is off by a mean of 0.24 eV (1.6%) and at most 1.0 eV, which passes the limit of 3% that was set beforehand. On 58 measured first bands of closed shells, many with heavy atoms, G₀W₀ is off by a mean of 0.15 eV (1.3%) and at most 0.5 eV, which passes the limit of 3% that was set beforehand. Radicals' aren't checked.", "On 16 measured polarisabilities (of hydrides, halides, three metallocenes and OsO4), ωB97M-V is off by a mean of 0.31 Å³ (3.6%), which passes the limit of 6% that was set beforehand, as do its trends. It had no case like this one, so this counts as unchecked."], "vertical_ionisation_energy_eV": {"ωB97M-V": 7.93, "PBE0-D3(BJ)": 8.02, "r²SCAN-D4": 8.04, "B2GP-PLYP-D3(BJ)": 7.89, "CCSD(T)": 7.89}, "Hartree–Fock_orbitals_[binding_eV,kinetic_eV,electrons]": [[8.7, 11.9, 1, "moved to the ionisation energy"], [10.2, 13.5, 2], [10.4, 12.8, 2], [10.9, 11.8, 3], [11.2, 11.2, 1], [11.6, 13.2, 1], [12.1, 13.3, 1], [13.8, 10.7, 1], [14.7, 9.6, 1], [24.3, 10.0, 3], [24.8, 9.4, 1]], "BEB_cross_section_Å²": {"8 eV": 0.0141, "10 eV": 0.408, "12 eV": 1.8, "15 eV": 4.68, "20 eV": 8.39, "30 eV": 12.1, "50 eV": 13.9, "70 eV": 13.4, "100 eV": 12.1, "200 eV": 8.58, "500 eV": 4.63, "1000 eV": 2.71}, "its_peak": {"eV": 51, "Å²": 13.9}, "BEB_rate_coefficient_for_Maxwellian_electrons_m³_per_s": {"kT = 2 eV": {"value": 9.2e-16, "with_the_methods'_highest_and_lowest_ionisation_energies": [8.9e-16, 9.3e-16]}, "kT = 3 eV": {"value": 6.1e-15, "with_the_methods'_highest_and_lowest_ionisation_energies": [5.9e-15, 6.1e-15]}, "kT = 5 eV": {"value": 3.2e-14, "with_the_methods'_highest_and_lowest_ionisation_energies": [3.2e-14, 3.2e-14]}, "kT = 10 eV": {"value": 1.3e-13, "with_the_methods'_highest_and_lowest_ionisation_energies": [1.3e-13, 1.3e-13]}}, "on_G₀W₀'s_levels": {"G₀W₀_levels_[binding_eV,kinetic_eV,electrons,make-up]": [[8.3, 11.9, 1, "39% I 5p, 32% Al 3s"], [9.9, 13.7, 2, "99% I 5p"], [10.1, 13.1, 2, "99% I 5p"], [10.5, 11.8, 3, "88% I 5p"], [10.8, 11.4, 1, "83% I 5p"], [11.2, 13.3, 1, "82% I 5p"], [11.6, 13.4, 1, "84% I 5p"], [13.3, 10.5, 1, "61% I 5p, 28% Al 3s"], [13.8, 9.7, 1, "53% I 5p, 38% Al 3s"], [21.2, 10.2, 3, "85% I 5s"], [21.5, 9.6, 1, "84% I 5s"]], "BEB_cross_section_Å²": {"10 eV": 0.322, "12 eV": 2.05, "15 eV": 5.14, "20 eV": 8.97, "30 eV": 13.0, "50 eV": 14.8, "70 eV": 14.2, "100 eV": 12.8, "200 eV": 9.03, "500 eV": 4.85, "1000 eV": 2.84}, "its_peak": {"eV": 50, "Å²": 14.8}, "BEB_rate_coefficient_for_Maxwellian_electrons_m³_per_s": {"kT = 2 eV": 9.6e-16, "kT = 3 eV": 6.5e-15, "kT = 5 eV": 3.4e-14, "kT = 10 eV": 1.4e-13}, "agreement": "Its first level, at 8.30 eV, is 4% above ωB97M-V's vertical ionisation energy without its spin–orbit shift. Its peak is 6% above that on Hartree–Fock's levels, and its rate at kT = 3 eV is 7% above theirs."}, "in_ωB97M-V": {"dipole_moment_D": 1.27, "mean_polarisability_Å³": 15.8}, "atoms_in_ωB97X-D3(BJ)_Å": "Al 0.000 0.000 0.000; I -0.495 1.333 2.010; I 2.357 -0.389 -0.595", "run_times": ["ωB97X-D3(BJ) relaxations of a neutral species, with its vibrations, and its single points in four functionals and with spin–orbit coupling, and its ions at that structure, its Hartree–Fock orbitals and its dipole in small fields, in PySCF (3 atoms): 472 s on 4 vCPUs (AMD EPYC).", "ωB97X-D3(BJ) single points of a neutral and its cation, with the neutral's Hartree–Fock orbitals and G0W0 levels, in PySCF (3 atoms): 30 s on 4 vCPUs (AMD EPYC)."]}